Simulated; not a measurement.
{"formula": "InTe", "space_group": "P6_3/mmc", "property": "Bader charges", "method": {"name": "r²SCAN+rVV10, with Bader's analysis of the density", "program": "our DFT code", "known_error": "In our tests on over 100 crystals, our DFT code's and VASP's mean charges of an element differed by 0.01 e in the median, and by about 0.3 e at most, in perchlorates, where our DFT code's match a calculation with all the electrons."}, "notes": ["A Bader charge is not an oxidation state: in a salt it's usually smaller, and in an alloy it also counts how the atoms share the space.", "Our own script averages the atoms' charges, and gives any maximum of the density on a bond between two like atoms of a non-metal or metalloid to those atoms.", "Electrons between the atoms, as in an electride, count as an atom's unless the density has a maximum there.", "The values leave out spin–orbit coupling."], "caution": "The crystal's structure or ground state is in some doubt; see the notes after the results.", "structure": {"cell": {"a": 4.264, "c": 7.61}, "sites": [["In", "2a", 0, 0, 0], ["Te", "2c", "1/3", "2/3", 0.25]], "relaxed_in": "r²SCAN+rVV10", "starting_structure": "a calculated one from the Alexandria database"}, "values": {"mean_charges_e": {"In": 0.67, "Te": -0.67}, "mean_basin_volumes_Å3": {"In": 22.9, "Te": 37.0}}, "ground_state": {"method": "r²SCAN+rVV10", "program": "our DFT code", "energy_above_hull_meV_per_atom": 61, "magnetic_order": "none"}, "notes_on_the_results": {"notes": ["The remaining notes are on the crystal's structure and ground state.", "The crystal lies 61 meV per atom above another structure of this formula, one built by analogy with a form of InSe, in space group R3m."]}, "run_times": {"this_property": ["Our DFT code, r²SCAN+rVV10 single point with Bader charges (4 atoms, 2,304 k-points): 11 s on 4 vCPUs (AMD EPYC)."]}}